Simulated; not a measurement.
{"formula": "NaSb3F10", "space_group": "P6_3", "property": "piezoelectric response", "method": {"name": "r²SCAN, from the Berry phases and stresses of strained cells, the Born charges and the vibrations at Γ, at 0 K", "program": "dft", "known_error": "In our tests of r²SCAN on three crystals like wurtzite, d₃₃ was 2 to 20% from the measured one, and a soft crystal's coefficients, or those whose electrons' and atoms' parts largely cancel, can be much further off."}, "notes": ["The coefficients are the independent ones of one domain, in Voigt's notation, with x along a and y in the plane of a and b. e is for a held strain, and d for a free crystal. Both change sign in the inverted crystal.", "The values leave out spin–orbit coupling.", "The remaining notes are on the crystal's structure and ground state.", "The gap of a halide in r²SCAN is typically 25 to 35% too narrow, by our tests."], "values": {"largest_longitudinal_e_C_per_m2": 0.65, "largest_longitudinal_d_pC_per_N": 27.9, "largest_shear_d_pC_per_N": 28.1, "size_of_hydrostatic_d_pC_per_N": 24.2, "largest_longitudinal_g_mV_m_per_N": 458, "largest_thickness_coupling_k2_percent": 28.4, "largest_shear_thickness_coupling_k2_percent": 8.5, "largest_clamped_film_e31f_C_per_m2": 0.14, "largest_harvesting_figure_GPa": 0.31, "e_C_per_m2": {"e14": 0.04, "e15": -0.25, "e31": -0.1, "e33": -0.65}, "d_pC_per_N": {"d14": 4.2, "d15": -28.1, "d31": 1.8, "d33": -27.9}, "elastic_constants_GPa": {"C11": 55.7, "C12": 26.6, "C13": 9.0, "C33": 24.4, "C44": 8.9}}, "structure": {"cell": {"a": 8.226, "c": 7.634}, "sites": [["Na", "2b", "1/3", "2/3", 0], ["Sb", "6c", 0.1193, 0.3398, 0.4137], ["F", "2b", "1/3", "2/3", 0.4231], ["F", "6c", 0.0367, 0.5426, 0.8816], ["F", "6c", 0.1107, 0.8861, 0.8241], ["F", "6c", 0.1922, 0.3951, 0.1691]], "relaxed_in": "r²SCAN", "starting_structure": "a measured one from the Crystallography Open Database"}, "ground_state": {"method": "r²SCAN", "program": "dft", "energy_above_hull_meV_per_atom": 0, "magnetic_order": "none"}, "notes_on_the_results": {"notes": ["The longitudinal e is largest in size along c, at −0.65 C/m². Of that, +0.33 comes from the electrons with the atoms held, and −0.98 from the atoms' shifts, to which the vibration at 549 cm⁻¹ (88% F and 12% Sb, by kinetic energy) gives −0.52.", "A plate's most nearly longitudinal thickness vibration has a coupling k² of up to 28.4%, with the plate's normal along c. Along it, the static permittivity with the cell held is 4.9, and the stiffness against stretching is 24 GPa. A shear thickness vibration's k² is up to 8.5%, with the normal along any direction 45° from c. Its motion is along (x, y, z) = (−0.46, −0.03, 0.89) if the normal lies between x and z, with an e of 0.32 C/m² in size and a stiffness at zero field of 12.6 GPa. The static permittivity along that normal is 9.5.", "In a film that its substrate holds in the plane, the transverse coefficient e₃₁,f, which is the charge on its faces for a stretch in the plane, is up to 0.14 C/m² in size, with the film's normal along c. With that normal, e₃₁,f is +0.14 C/m² for any stretch in the plane. Of the +0.14, −0.06 comes from the electrons with the atoms held, and +0.20 from the atoms' shifts, to which the vibration at 493 cm⁻¹ (89% F and 11% Sb, by kinetic energy) gives +0.21. The harvesting figure e₃₁,f²/ε is up to 0.31 GPa, with the normal along c, where the film's relative permittivity is 6.8.", "In size, the largest longitudinal d is 27.9 pC/N, along c. The largest voltage coefficient g of a plate with electrodes on its faces, which is d over the free crystal's permittivity, both along its normal, is 458 mV m/N, along c. The largest shear coefficient of any cut is 28.1 pC/N in size, with the field along any direction normal to c, and the shear in a plane that contains the field. The hydrostatic coefficient, which is the polarisation that an equal pressure on all sides gives, is 24.2 pC/N in size. For a field along the polar axis, in whichever sense gives the larger result, the least of the three principal strain coefficients is −1.8 pC/N."]}, "run_times": {"this_property": ["r²SCAN DFPT Γ-point phonons, permittivity and Born charges with their ground state (28 atoms, 3×3×3 k-mesh, further k-points of its own for the field's response): 98 s on 16 vCPUs (AMD EPYC).", "r²SCAN single point with Berry-phase polarisation, 3 runs (28 atoms, 36 k-points): 26 to 28 s each on 4 vCPUs (AMD EPYC), summing to 81 s.", "r²SCAN single point with Berry-phase polarisation, 2 runs (28 atoms, 36 k-points): 13 s each on 16 vCPUs (AMD EPYC).", "Together these used 38 vCPU-minutes."]}}